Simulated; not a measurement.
{"formula": "Na5Y4Si4O16F", "space_group": "I-4", "property": "band gap", "method": {"name": "HSE06, without phonons or spin–orbit coupling, but for the values that name the coupling", "program": "dft"}, "notes": ["HSE06's band edges were sought on its k-mesh, at points where the ground state's bands lie at or near their edges, and where its own levels pointed to a narrower gap. So a place that symmetry doesn't fix is usually taken from those bands, and is only rough.", "Coordinates of k are in the reciprocal axes of the conventional cell."], "values": {"band_gap_eV": 6.69, "gap_type": "indirect", "valence_top_at": "near k = (0, 0, 0.16)", "conduction_bottom_at": "Γ", "least_direct_gap_eV": 6.73, "least_direct_gap_at": "Γ", "band_gap_with_spin_orbit_eV": 6.69}, "structure": {"cell": {"a": 11.556, "c": 5.401}, "sites": [["Na", "2a", 0, 0, 0], ["Na", "8g", 0.0891, 0.3946, 0.489], ["Y", "8g", 0.1154, 0.8177, 0.476], ["Si", "8g", 0.1037, 0.2471, 0.9887], ["O", "8g", 0.0338, 0.2076, 0.741], ["O", "8g", 0.0486, 0.1853, 0.2316], ["O", "8g", 0.1093, 0.3873, 0.0183], ["O", "8g", 0.2036, 0.7638, 0.0667], ["F", "2b", 0, 0, 0.5]], "relaxed_in": "r²SCAN", "starting_structure": "a calculated one from the Materials Project"}, "ground_state": {"method": "r²SCAN", "program": "dft", "energy_above_hull_meV_per_atom": 3, "band_gap_eV": 5.69, "magnetic_order": "none"}, "notes_on_the_results": {"notes": ["At their nearest, the two edges' k-points lie 0.19 Å⁻¹ apart.", "Spin–orbit coupling doesn't change the gap in r²SCAN on this structure, and so is taken not to change HSE06's."], "on_the_method": {"known_error": "In our tests on 19 crystals other than halides to which it gave over 6 eV, HSE06 missed the measured gap, mostly an edge of absorption, by 0.65 eV on average, and was usually too narrow."}}, "run_times": {"this_property": ["HSE06 single point with band energies (30 atoms, 24 k-points, bands at 2 k-points): 75 s on 16 vCPUs (AMD EPYC).", "r²SCAN+SOC single point with band energies (30 atoms, 24 k-points, with a search for the band edges over many further k-points): 67 s on 16 vCPUs (AMD EPYC).", "Together these used 38 vCPU-minutes.", "Of these, the runs added for a study of the band edges with spin–orbit coupling (methods run: r²SCAN+SOC) used 18 vCPU-minutes.", "A calculation may also rest on runs that weren't added for it."]}}